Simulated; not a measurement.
{"formula": "YCu4Au8", "space_group": "I4/mmm", "property": "Bader charges", "method": {"name": "r²SCAN, with Bader's analysis of the density", "program": "our DFT code", "known_error": "In our tests on over 100 crystals, our DFT code's and VASP's mean charges of an element differed by 0.01 e in the median, and by about 0.3 e at most, in perchlorates, where our DFT code's match a calculation with all the electrons."}, "notes": ["Sites are numbered by element in the order of the structure's list, and are given only where an element's atoms differ by 0.05 e or more.", "A Bader charge is not an oxidation state: in a salt it's usually smaller, and in an alloy it also counts how the atoms share the space.", "Our own script averages the atoms' charges, and gives any maximum of the density on a bond between two like atoms of a non-metal or metalloid to those atoms.", "Electrons between the atoms, as in an electride, count as an atom's unless the density has a maximum there.", "The values leave out spin–orbit coupling."], "structure": {"cell": {"a": 9.082, "c": 5.243}, "sites": [["Y", "2a", 0, 0, 0], ["Cu", "8f", 0.25, 0.25, 0.25], ["Au", "8i", 0.3356, 0, 0], ["Au", "8j", 0.2813, 0.5, 0]], "relaxed_in": "r²SCAN", "starting_structure": "a calculated one from the Alexandria database"}, "values": {"mean_charges_e": {"Y": 1.95, "Cu": 0.29, "Au": -0.39}, "charges_of_unlike_sites_e": {"Au1": -0.36, "Au2": -0.42}, "mean_basin_volumes_Å3": {"Y": 14.9, "Cu": 11.2, "Au": 19.6}}, "ground_state": {"method": "r²SCAN", "program": "our DFT code", "energy_above_hull_meV_per_atom": 0, "magnetic_order": "none"}, "run_times": {"this_property": ["Our DFT code, r²SCAN single point with Bader charges (13 atoms, 384 k-points): 47 s on 4 vCPUs (Intel Xeon)."]}}